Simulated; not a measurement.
{"formula": "K3Cr3TaSe8", "space_group": "R-3m", "property": "Bader charges", "method": {"name": "r²SCAN+rVV10, with Bader's analysis of the density", "program": "our DFT code", "known_error": "In our tests on over 100 crystals, our DFT code's and VASP's mean charges of an element differed by 0.01 e in the median, and by about 0.3 e at most, in perchlorates, where our DFT code's match a calculation with all the electrons."}, "notes": ["A Bader charge is not an oxidation state: in a salt it's usually smaller, and in an alloy it also counts how the atoms share the space.", "Our own script averages the atoms' charges, and gives any maximum of the density on a bond between two like atoms of a non-metal or metalloid to those atoms.", "Electrons between the atoms, as in an electride, count as an atom's unless the density has a maximum there.", "The values leave out spin–orbit coupling.", "The remaining notes are on the crystal's structure and ground state.", "Without a U, r²SCAN+rVV10 can turn an insulating sulfide or selenide with moments into a metal, as r²SCAN did GaV₄S₈ in our tests, though most such metals had no gap in HSE06 either.", "r²SCAN+rVV10 can give a metal moments that are too large, or that the real one lacks, and can choose the wrong order."], "caution": "The crystal's structure or ground state is in some doubt; see the notes after the results.", "structure": {"cell": {"a": 7.521, "c": 22.559}, "sites": [["K", "9d", 0.5, 0, 0.5], ["Cr", "9e", 0.5, 0, 0], ["Ta", "3a", 0, 0, 0], ["Se", "6c", 0, 0, 0.2728], ["Se", "18h", 0.1642, 0.8358, 0.6045]], "relaxed_in": "r²SCAN+rVV10", "starting_structure": "a calculated one from the Alexandria database"}, "values": {"mean_charges_e": {"K": 0.79, "Cr": 1.27, "Ta": 1.88, "Se": -1.01}, "mean_basin_volumes_Å3": {"K": 21.1, "Cr": 10.9, "Ta": 14.1, "Se": 31.8}}, "ground_state": {"method": "r²SCAN+rVV10", "program": "our DFT code", "energy_above_hull_meV_per_atom": 42, "magnetic_order": "ferromagnetic", "kind_of_order_is_decided_in_this_method": false}, "notes_on_the_results": {"notes": ["The remaining notes are on the crystal's structure and ground state.", "The magnetic order is undecided, since the lowest states are too close to rank with confidence.", "The Ta ions lie on a symmetry axis and, by a rough count from the net moment, may have their d level partly filled, and no run started from a Jahn–Teller distortion that alternates from ion to ion. So r²SCAN+rVV10 could have missed a gap that needs such a distortion, or an order of the orbitals or charges.", "The ground state's Fermi level lies about 0.3 eV above a gap of about 0.6 eV, with 1 electron between them for every 15 atoms."]}, "run_times": {"this_property": ["Our DFT code, r²SCAN+rVV10 single point with Bader charges (15 atoms, 400 k-points, spin-polarised): 92 s on 16 vCPUs (Intel Xeon)."]}}